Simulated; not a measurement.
{"formula": "La4NS3", "space_group": "I4/mmm", "property": "plasma frequency and Fermi velocity", "method": {"name": "r²SCAN", "program": "The DFT code and BoltzTraP2 26.3.1", "known_error": "In our tests on 28 metals, its plasma frequencies missed the measured ones by 13% in the median and were mostly too high, most of all in the magnets Fe and FeSn, at 1.7 and 2.6 times the measured."}, "notes": ["BoltzTraP2 interpolated the bands from 278 irreducible k-points. The sums over the Fermi surface are at 300 K, without spin–orbit coupling. The plasma frequency is Drude's, unscreened. All electrons are taken to have one mean free path λ, which isn't calculated. Correlations that make electrons heavier are left out."], "values": {"plasma_frequency_eV": 4.77, "rms_fermi_velocity_1e5_m_per_s": 6.87, "resistivity_times_mean_free_path_1e-16_ohm_m2": 15.5, "lowest_plasma_frequency_eV": 4.26, "highest_plasma_frequency_eV": 5.01, "resistivity_times_mean_free_path_along_best_axis_1e-16_ohm_m2": 14.1, "resistivity_times_mean_free_path_along_worst_axis_1e-16_ohm_m2": 19.2}, "structure": {"cell": {"a": 5.792, "c": 11.436}, "sites": [["La", "4c", 0, 0.5, 0], ["La", "4e", 0, 0, 0.2212], ["N", "2a", 0, 0, 0], ["S", "2b", 0, 0, 0.5], ["S", "4d", 0, 0.5, 0.25]], "relaxed_in": "r²SCAN", "starting_structure": "a calculated one from the Open Quantum Materials Database"}, "ground_state": {"method": "r²SCAN", "program": "dft", "energy_above_hull_meV_per_atom": 79, "magnetic_order": "none"}, "notes_on_the_results": {"notes": ["The plasma frequency is 5.01 eV in the ab plane and 4.26 along c, with a root mean square of 4.77. On their own k-mesh, these sums have 0.44 states per eV and atom at the Fermi level.", "The resistivity times λ is 14.1 × 10⁻¹⁶ Ω m² in the ab plane and 19.2 along c, with a harmonic mean of 15.5."]}, "run_times": {"this_property": ["r²SCAN single point with band energies, 2 runs (8 atoms, 245 k-points): 12 s (bands at 46 k-points) and 23 s (bands at 105 k-points) on 4 vCPUs (Intel Xeon).", "r²SCAN single point with band energies, 3 runs (8 atoms, 245 k-points): from 9 s (bands at 278 k-points) to 21 s (bands at 320 k-points) on 16 vCPUs, summing to 47 s.", "BoltzTraP2, band interpolation and Boltzmann transport, 3 runs (8 atoms, 4 bands): from 4 s (46 irreducible k-points) to 5 s (278 irreducible k-points) on 4 vCPUs (AMD EPYC), summing to 14 s.", "Together these used 16 vCPU-minutes."]}}